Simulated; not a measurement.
{"material": "amorphous Si₀.₆Zr₀.₄O₂ on GaAs", "family": "amorphous insulators on silicon, germanium and other cubic channels", "design": {"channel": "GaAs", "host": "Si", "guest": "Zr", "share": 0.4, "nitrogen": 0}, "what": "one periodic stack of amorphous Si₀.₆Zr₀.₄O₂ and GaAs(001), with two interfaces", "formula": "Ga48Zr18As40O102Si27", "method": "A stack is periodic, with two abrupt interfaces on GaAs(001), and has no native oxide, interlayer, hydrogen or fixed charge. Both of the channel's faces end in Ga. The insulator has just enough extra anions to take the electrons of the faces' cut bonds. The insulator was melted and quenched between the faces by the learned potential PET-MAD, with every mass set to 25 u, under restraints that keep the channel whole, its back bonds free of anions, the anions apart and the film unpolarised. Then r²SCAN relaxed it for up to about eight steps at one k-point, with the channel's inner planes held, and lined up the two sides by the potentials at their atoms. The insulator's edges are medians over 6 cells of the glass alone, which PET-MAD quenched and r²SCAN relaxed. They are from PBE0 with 1/ε∞ of exact exchange, in one snapshot of PET-MAD's zero-point and 300 K vibrations. The channel's edges are HSE06's at r²SCAN's lattice, with the valence edge raised as spin–orbit coupling raises r²SCAN's. The code is our DFT code, but for the channel's lattice and spin–orbit shift and the glass's ε∞, which are VASP's.", "check_against_measurements": {"summary": "This method failed its check, against internal photoemission from one group on 12 channels and photoemission from seven groups on silicon. Between channels, a change in the insulator's conduction edge over the channel's valence edge was 0.68 eV off (root mean square), where 0.5 was allowed and predicting no change gives 0.70. A change of insulator was 0.69 eV off for electrons, against 0.64, and 0.87 for holes, against 0.92. Without silica, both were about twice as far off as predicting no change. Against internal photoemission, the conduction edges of insulators other than silica lay 0.5 eV too low on silicon, on average, and 0.5 eV too high on germanium. Barriers for holes were 0.7 eV too high on average, and Al₂O₃'s and HfO₂'s on silicon 0.9 to 2.3 eV too high. Nine of the alloy channels weren't compared, SiGe among them. The channel's gap, which the barrier for electrons subtracts, is unchecked, as are the density, the permittivity and the bonds.", "properties": {}}, "caveats": ["The potential feels no long-range field, and it sets where the ions near the interface end up, and so the interface's dipole. Melting eight pairs again in r²SCAN moved their mean barriers by up to 0.7 eV, and the standard errors leave that out.", "A stack has a gap if r²SCAN gives it over 0.3 eV at its one k-point. The others are averaged in, and the mean is unsound if they are the majority.", "By our own rule, a cell is partly crystallised if its cations' strongest Bragg peak is over half a perfect crystal's. Glassy ones have 0.15 to 0.4 of it, and some lie between.", "The hybrid's gaps of these glasses can miss those of real films by about 2 eV either way. Silica's is 9.9 eV against a measured 8.9 (Afanas'ev and Stesmans, 2000)."], "this_stack": {"electron_barrier_ev": 3.224, "hole_barrier_ev": 3.295, "r2scan_gap_at_one_k_point_ev": 1.643}, "mean_of_all_stacks": {"electron_barrier_ev": 2.834, "hole_barrier_ev": 3.685, "percent_with_a_gap": 100.0}, "partly_crystallised": false, "strongest_bragg_peak_of_the_cations": 0.244, "mean_atom_of_the_channel_faces": {"bonds_to_insulator_anions": 2.0, "bonds_to_insulator_cations": 0.0, "bonds_along_the_face": 0.0, "share_with_under_four_bonds": 0.125}, "largest_force_left_ev_angstrom": 0.073, "quench_ps": 13.8, "structure_from_learned_potential": {"lattice_angstrom": [[11.336, 0.0, 0.0], [0.0, 11.336, 0.0], [0.0, 0.0, 32.103]], "sites_fractional": [["Ga", 0.0017, 0.024, 0.4409], ["Ga", 0.2331, 0.1957, 0.4453], ["Ga", 0.0186, 0.5148, 0.4393], ["Ga", 0.2137, 0.7339, 0.4414], ["Ga", 0.5155, 0.0071, 0.4581], ["Ga", 0.7324, 0.2356, 0.4395], ["Ga", 0.5127, 0.5278, 0.4447], ["Ga", 0.7314, 0.7351, 0.4286], ["As", 0.1357, 0.3672, 0.4018], ["As", 0.3823, 0.1122, 0.3997], ["As", 0.1135, 0.878, 0.397], ["As", 0.371, 0.6332, 0.4006], ["As", 0.6203, 0.3833, 0.4001], ["As", 0.8762, 0.1372, 0.3947], ["As", 0.612, 0.886, 0.3991], ["As", 0.882, 0.6243, 0.3937], ["Ga", 0.006, 0.2594, 0.353], ["Ga", 0.2517, 0.9997, 0.3546], ["Ga", 0.0008, 0.7536, 0.351], ["Ga", 0.2526, 0.4964, 0.3553], ["Ga", 0.494, 0.2495, 0.3557], ["Ga", 0.7502, 0.002, 0.3539], ["Ga", 0.4963, 0.7544, 0.3537], ["Ga", 0.7493, 0.4975, 0.3532], ["As", 0.125, 0.125, 0.309], ["As", 0.375, 0.375, 0.309], ["As", 0.125, 0.625, 0.309], ["As", 0.375, 0.875, 0.309], ["As", 0.625, 0.125, 0.309], ["As", 0.875, 0.375, 0.309], ["As", 0.625, 0.625, 0.309], ["As", 0.875, 0.875, 0.309], ["Ga", 0.0, 0.0, 0.2648], ["Ga", 0.25, 0.25, 0.2648], ["Ga", 0.0, 0.5, 0.2648], ["Ga", 0.25, 0.75, 0.2648], ["Ga", 0.5, 0.0, 0.2648], ["Ga", 0.75, 0.25, 0.2648], ["Ga", 0.5, 0.5, 0.2648], ["Ga", 0.75, 0.75, 0.2648], ["As", 0.125, 0.375, 0.2207], ["As", 0.375, 0.125, 0.2207], ["As", 0.125, 0.875, 0.2207], ["As", 0.375, 0.625, 0.2207], ["As", 0.625, 0.375, 0.2207], ["As", 0.875, 0.125, 0.2207], ["As", 0.625, 0.875, 0.2207], ["As", 0.875, 0.625, 0.2207], ["Ga", 0.0, 0.25, 0.1766], ["Ga", 0.25, 0.0, 0.1766], ["Ga", 0.0, 0.75, 0.1766], ["Ga", 0.25, 0.5, 0.1766], ["Ga", 0.5, 0.25, 0.1766], ["Ga", 0.75, 0.0, 0.1766], ["Ga", 0.5, 0.75, 0.1766], ["Ga", 0.75, 0.5, 0.1766], ["As", 0.125, 0.125, 0.1324], ["As", 0.375, 0.375, 0.1324], ["As", 0.125, 0.625, 0.1324], ["As", 0.375, 0.875, 0.1324], ["As", 0.625, 0.125, 0.1324], ["As", 0.875, 0.375, 0.1324], ["As", 0.625, 0.625, 0.1324], ["As", 0.875, 0.875, 0.1324], ["Ga", 0.9998, 0.9983, 0.0873], ["Ga", 0.2596, 0.2427, 0.0913], ["Ga", 0.9966, 0.502, 0.091], ["Ga", 0.2512, 0.7506, 0.087], ["Ga", 0.5056, 0.9978, 0.0878], ["Ga", 0.7521, 0.2493, 0.0874], ["Ga", 0.4992, 0.5012, 0.0876], ["Ga", 0.7607, 0.7404, 0.0877], ["As", 0.1329, 0.3743, 0.0536], ["As", 0.3795, 0.1262, 0.0456], ["As", 0.1138, 0.8631, 0.0433], ["As", 0.3926, 0.6365, 0.0397], ["As", 0.623, 0.3741, 0.0435], ["As", 0.8855, 0.1324, 0.0411], ["As", 0.6486, 0.8788, 0.0455], ["As", 0.8907, 0.6212, 0.0412], ["Ga", 0.0299, 0.2548, 0.004], ["Ga", 0.2619, 0.9804, 0.0093], ["Ga", 0.0362, 0.7217, 0.986], ["Ga", 0.2323, 0.521, 0.0148], ["Ga", 0.5172, 0.23, 0.0002], ["Ga", 0.7496, 0.0196, 0.9982], ["Ga", 0.5089, 0.8015, 0.9974], ["Ga", 0.7656, 0.4851, 0.0033], ["O", 0.4425, 0.2557, 0.619], ["Si", 0.0825, 0.0425, 0.7859], ["Si", 0.5442, 0.0673, 0.7566], ["O", 0.7847, 0.4776, 0.8534], ["Si", 0.8618, 0.8816, 0.5041], ["Si", 0.0887, 0.4563, 0.9384], ["Si", 0.0791, 0.7239, 0.515], ["O", 0.1488, 0.7139, 0.6342], ["O", 0.6191, 0.8163, 0.7042], ["O", 0.9102, 0.0895, 0.6418], ["O", 0.7769, 0.4594, 0.9494], ["O", 0.5288, 0.3719, 0.8004], ["Zr", 0.4029, 0.3504, 0.5241], ["O", 0.5362, 0.0686, 0.8084], ["O", 0.8077, 0.9372, 0.6831], ["O", 0.7519, 0.798, 0.4849], ["Si", 0.3231, 0.3313, 0.6229], ["Si", 0.7724, 0.5273, 0.6335], ["Zr", 0.3203, 0.874, 0.7586], ["O", 0.8557, 0.292, 0.686], ["O", 0.1117, 0.5539, 0.9766], ["Zr", 0.6273, 0.1573, 0.9179], ["Si", 0.5191, 0.3691, 0.8511], ["Zr", 0.0471, 0.2569, 0.6718], ["O", 0.8773, 0.4261, 0.7529], ["O", 0.0375, 0.1076, 0.9173], ["Si", 0.9004, 0.3452, 0.5052], ["Si", 0.727, 0.8929, 0.7221], ["Si", 0.0584, 0.2911, 0.8211], ["O", 0.2641, 0.1901, 0.914], ["O", 0.6713, 0.0084, 0.7456], ["O", 0.3728, 0.9863, 0.4862], ["O", 0.0304, 0.5985, 0.7425], ["O", 0.0172, 0.798, 0.6987], ["O", 0.6454, 0.8795, 0.612], ["O", 0.9057, 0.4306, 0.4655], ["Si", 0.017, 0.4579, 0.7506], ["O", 0.896, 0.7523, 0.9598], ["O", 0.8295, 0.8997, 0.5515], ["O", 0.2189, 0.414, 0.9232], ["O", 0.9431, 0.8494, 0.6222], ["O", 0.5948, 0.2603, 0.8692], ["Si", 0.5558, 0.7556, 0.818], ["Zr", 0.7869, 0.812, 0.9206], ["O", 0.8677, 0.4238, 0.5455], ["O", 0.2942, 0.255, 0.4934], ["O", 0.0131, 0.6135, 0.5401], ["O", 0.1524, 0.1592, 0.9873], ["O", 0.0605, 0.4149, 0.7966], ["Zr", 0.2348, 0.9689, 0.5205], ["O", 0.6157, 0.14, 0.4619], ["O", 0.2996, 0.8293, 0.6945], ["O", 0.3535, 0.8416, 0.9123], ["Zr", 0.8046, 0.9588, 0.6102], ["Zr", 0.9923, 0.9698, 0.6828], ["Si", 0.3881, 0.5028, 0.6944], ["O", 0.9864, 0.2846, 0.6097], ["O", 0.1074, 0.6273, 0.4694], ["O", 0.5376, 0.2028, 0.7431], ["O", 0.565, 0.4943, 0.8703], ["O", 0.0018, 0.9669, 0.7534], ["O", 0.9999, 0.777, 0.823], ["O", 0.1456, 0.871, 0.88], ["O", 0.732, 0.397, 0.6188], ["Zr", 0.3188, 0.9134, 0.6382], ["Si", 0.7965, 0.4027, 0.7127], ["Si", 0.4906, 0.8422, 0.9025], ["O", 0.4361, 0.4023, 0.7257], ["Zr", 0.1695, 0.6941, 0.6986], ["O", 0.4375, 0.4891, 0.492], ["O", 0.7651, 0.9848, 0.9417], ["O", 0.5028, 0.7492, 0.8655], ["O", 0.4837, 0.6035, 0.6858], ["Si", 0.5176, 0.1343, 0.6245], ["O", 0.6306, 0.1198, 0.9847], ["O", 0.675, 0.6259, 0.6257], ["O", 0.0907, 0.1108, 0.6978], ["O", 0.1386, 0.9383, 0.6325], ["O", 0.5403, 0.976, 0.8864], ["O", 0.1371, 0.0743, 0.4683], ["O", 0.5744, 0.8067, 0.9426], ["Zr", 0.5201, 0.8926, 0.5656], ["O", 0.5408, 0.0783, 0.578], ["O", 0.4472, 0.7795, 0.7876], ["O", 0.6469, 0.868, 0.8223], ["O", 0.2158, 0.9962, 0.7874], ["O", 0.0091, 0.3459, 0.9567], ["O", 0.9755, 0.8021, 0.4933], ["O", 0.9439, 0.2627, 0.8525], ["Si", 0.2171, 0.8573, 0.9229], ["O", 0.3842, 0.3535, 0.8674], ["Si", 0.6744, 0.6925, 0.5103], ["O", 0.6656, 0.3847, 0.7305], ["O", 0.1022, 0.8135, 0.5596], ["O", 0.1677, 0.2966, 0.8527], ["Si", 0.1632, 0.1194, 0.939], ["O", 0.9108, 0.9012, 0.8857], ["O", 0.7289, 0.0627, 0.8588], ["O", 0.8883, 0.5687, 0.6068], ["O", 0.2063, 0.7928, 0.4967], ["O", 0.4338, 0.997, 0.7391], ["O", 0.2038, 0.2619, 0.6359], ["O", 0.3504, 0.4459, 0.6494], ["Si", 0.8886, 0.5612, 0.5567], ["O", 0.0252, 0.2851, 0.5168], ["Zr", 0.8599, 0.3963, 0.9], ["Zr", 0.567, 0.7288, 0.6553], ["O", 0.2138, 0.9855, 0.9483], ["Zr", 0.1186, 0.2552, 0.5684], ["O", 0.5042, 0.2568, 0.9449], ["O", 0.1622, 0.0966, 0.558], ["O", 0.566, 0.7392, 0.5363], ["O", 0.1733, 0.7716, 0.7573], ["O", 0.8093, 0.8134, 0.7525], ["Zr", 0.9777, 0.7703, 0.7606], ["O", 0.778, 0.124, 0.5746], ["O", 0.7921, 0.2528, 0.495], ["O", 0.7267, 0.6758, 0.8882], ["Si", 0.6789, 0.5735, 0.8563], ["O", 0.5938, 0.9721, 0.5123], ["O", 0.4292, 0.043, 0.6479], ["O", 0.0687, 0.1853, 0.7871], ["O", 0.0762, 0.384, 0.7127], ["O", 0.7995, 0.2218, 0.9165], ["O", 0.2837, 0.3643, 0.5741], ["O", 0.6453, 0.1571, 0.645], ["O", 0.637, 0.6285, 0.4654], ["Si", 0.5428, 0.3422, 0.7511], ["Si", 0.2637, 0.3154, 0.8885], ["O", 0.3818, 0.888, 0.9943], ["O", 0.1612, 0.7612, 0.9524], ["O", 0.5548, 0.2784, 0.5337], ["Zr", 0.6556, 0.1384, 0.5276], ["O", 0.8036, 0.5186, 0.6829], ["O", 0.877, 0.999, 0.4774], ["O", 0.2692, 0.5584, 0.7127], ["O", 0.0052, 0.5017, 0.9019], ["O", 0.4356, 0.7918, 0.6193], ["O", 0.3397, 0.9304, 0.5704], ["O", 0.6375, 0.6393, 0.813], ["Si", 0.6151, 0.9961, 0.8403], ["Zr", 0.8944, 0.1023, 0.8819], ["Si", 0.0233, 0.8796, 0.8548], ["O", 0.0184, 0.013, 0.833], ["Zr", 0.7982, 0.2368, 0.625], ["Si", 0.0789, 0.8182, 0.61], ["O", 0.7743, 0.6271, 0.5367]]}, "structure_after_r2scan": {"lattice_angstrom": [[11.336, 0.0, 0.0], [0.0, 11.336, 0.0], [0.0, 0.0, 32.103]], "sites_fractional": [["Ga", 0.0001, 0.0197, 0.4402], ["Ga", 0.2314, 0.1926, 0.4458], ["Ga", 0.0161, 0.5095, 0.4381], ["Ga", 0.2125, 0.728, 0.4408], ["Ga", 0.5111, 0.0006, 0.4563], ["Ga", 0.7299, 0.2304, 0.4382], ["Ga", 0.5101, 0.5201, 0.4441], ["Ga", 0.7297, 0.7291, 0.4271], ["As", 0.1367, 0.3641, 0.4017], ["As", 0.3806, 0.1107, 0.3994], ["As", 0.1138, 0.8745, 0.3971], ["As", 0.3705, 0.6299, 0.4005], ["As", 0.619, 0.3791, 0.3995], ["As", 0.8761, 0.1351, 0.3941], ["As", 0.6122, 0.8811, 0.3983], ["As", 0.8814, 0.6214, 0.3931], ["Ga", 0.0058, 0.2585, 0.353], ["Ga", 0.2504, 0.998, 0.3545], ["Ga", 0.9998, 0.7523, 0.3509], ["Ga", 0.2514, 0.4952, 0.3552], ["Ga", 0.493, 0.2474, 0.3553], ["Ga", 0.7497, 0.0001, 0.3538], ["Ga", 0.4951, 0.7517, 0.3534], ["Ga", 0.7475, 0.4953, 0.3531], ["As", 0.125, 0.125, 0.309], ["As", 0.375, 0.375, 0.309], ["As", 0.125, 0.625, 0.309], ["As", 0.375, 0.875, 0.309], ["As", 0.625, 0.125, 0.309], ["As", 0.875, 0.375, 0.309], ["As", 0.625, 0.625, 0.309], ["As", 0.875, 0.875, 0.309], ["Ga", 0.0, 0.0, 0.2648], ["Ga", 0.25, 0.25, 0.2648], ["Ga", 0.0, 0.5, 0.2648], ["Ga", 0.25, 0.75, 0.2648], ["Ga", 0.5, 0.0, 0.2648], ["Ga", 0.75, 0.25, 0.2648], ["Ga", 0.5, 0.5, 0.2648], ["Ga", 0.75, 0.75, 0.2648], ["As", 0.125, 0.375, 0.2207], ["As", 0.375, 0.125, 0.2207], ["As", 0.125, 0.875, 0.2207], ["As", 0.375, 0.625, 0.2207], ["As", 0.625, 0.375, 0.2207], ["As", 0.875, 0.125, 0.2207], ["As", 0.625, 0.875, 0.2207], ["As", 0.875, 0.625, 0.2207], ["Ga", 0.0, 0.25, 0.1766], ["Ga", 0.25, 0.0, 0.1766], ["Ga", 0.0, 0.75, 0.1766], ["Ga", 0.25, 0.5, 0.1766], ["Ga", 0.5, 0.25, 0.1766], ["Ga", 0.75, 0.0, 0.1766], ["Ga", 0.5, 0.75, 0.1766], ["Ga", 0.75, 0.5, 0.1766], ["As", 0.125, 0.125, 0.1324], ["As", 0.375, 0.375, 0.1324], ["As", 0.125, 0.625, 0.1324], ["As", 0.375, 0.875, 0.1324], ["As", 0.625, 0.125, 0.1324], ["As", 0.875, 0.375, 0.1324], ["As", 0.625, 0.625, 0.1324], ["As", 0.875, 0.875, 0.1324], ["Ga", 0.0008, 0.9979, 0.0871], ["Ga", 0.258, 0.2439, 0.0915], ["Ga", 0.9983, 0.5003, 0.0904], ["Ga", 0.2478, 0.7522, 0.0869], ["Ga", 0.5051, 0.9977, 0.0874], ["Ga", 0.7509, 0.2494, 0.087], ["Ga", 0.4985, 0.5023, 0.0871], ["Ga", 0.7591, 0.7422, 0.0872], ["As", 0.1307, 0.3707, 0.0519], ["As", 0.3752, 0.1249, 0.0459], ["As", 0.1116, 0.8627, 0.042], ["As", 0.3852, 0.636, 0.0382], ["As", 0.6192, 0.3727, 0.0428], ["As", 0.8819, 0.1286, 0.0408], ["As", 0.6434, 0.8755, 0.0438], ["As", 0.887, 0.6171, 0.0407], ["Ga", 0.0253, 0.2493, 0.003], ["Ga", 0.26, 0.9801, 0.0078], ["Ga", 0.0192, 0.7178, 0.9864], ["Ga", 0.2267, 0.5177, 0.0119], ["Ga", 0.5102, 0.2284, 0.0001], ["Ga", 0.7434, 0.0177, 0.9969], ["Ga", 0.4975, 0.7973, 0.9968], ["Ga", 0.7602, 0.4827, 0.0018], ["O", 0.4264, 0.2457, 0.6099], ["Si", 0.0686, 0.035, 0.7853], ["Si", 0.5334, 0.058, 0.7557], ["O", 0.7729, 0.4703, 0.852], ["Si", 0.8593, 0.8751, 0.5026], ["Si", 0.0791, 0.4478, 0.9369], ["Si", 0.0765, 0.7193, 0.5138], ["O", 0.1435, 0.7095, 0.6326], ["O", 0.6106, 0.8059, 0.7018], ["O", 0.9, 0.0833, 0.6414], ["O", 0.7673, 0.4572, 0.9479], ["O", 0.5232, 0.3653, 0.7999], ["Zr", 0.4009, 0.3447, 0.526], ["O", 0.5225, 0.055, 0.8073], ["O", 0.7983, 0.9289, 0.6817], ["O", 0.7496, 0.7921, 0.4831], ["Si", 0.3097, 0.3227, 0.6204], ["Si", 0.7621, 0.5206, 0.6296], ["Zr", 0.3096, 0.8702, 0.7577], ["O", 0.844, 0.2886, 0.6835], ["O", 0.1046, 0.5453, 0.9744], ["Zr", 0.6148, 0.1506, 0.9183], ["Si", 0.5087, 0.3603, 0.8505], ["Zr", 0.0362, 0.2481, 0.6703], ["O", 0.8649, 0.4256, 0.7497], ["O", 0.0247, 0.0996, 0.9169], ["Si", 0.8982, 0.3379, 0.5028], ["Si", 0.717, 0.8831, 0.7205], ["Si", 0.0439, 0.2824, 0.8197], ["O", 0.2514, 0.1791, 0.9104], ["O", 0.6594, 0.9972, 0.7443], ["O", 0.3684, 0.9771, 0.4845], ["O", 0.0238, 0.5912, 0.7405], ["O", 0.008, 0.7897, 0.6973], ["O", 0.6395, 0.8704, 0.6095], ["O", 0.9022, 0.4224, 0.4628], ["Si", 0.0056, 0.451, 0.7487], ["O", 0.8785, 0.7503, 0.9596], ["O", 0.8263, 0.8911, 0.55], ["O", 0.2076, 0.4029, 0.9206], ["O", 0.9376, 0.8438, 0.6213], ["O", 0.5819, 0.25, 0.8686], ["Si", 0.543, 0.7472, 0.8176], ["Zr", 0.7689, 0.8068, 0.9202], ["O", 0.8722, 0.4172, 0.5436], ["O", 0.2957, 0.2498, 0.4938], ["O", 0.0119, 0.6087, 0.539], ["O", 0.147, 0.1535, 0.9853], ["O", 0.0447, 0.4064, 0.7949], ["Zr", 0.2307, 0.9631, 0.5193], ["O", 0.6161, 0.1303, 0.4594], ["O", 0.2912, 0.8234, 0.6934], ["O", 0.3388, 0.8245, 0.9129], ["Zr", 0.7974, 0.9503, 0.6086], ["Zr", 0.9825, 0.962, 0.6819], ["Si", 0.381, 0.4917, 0.6932], ["O", 0.9764, 0.2756, 0.6079], ["O", 0.1054, 0.6218, 0.4681], ["O", 0.5321, 0.1944, 0.7432], ["O", 0.5538, 0.4851, 0.8704], ["O", 0.9901, 0.9585, 0.7522], ["O", 0.9881, 0.7697, 0.8217], ["O", 0.1327, 0.8632, 0.8786], ["O", 0.7254, 0.3905, 0.6138], ["Zr", 0.3128, 0.9073, 0.6371], ["Si", 0.7836, 0.3989, 0.71], ["Si", 0.4756, 0.8322, 0.9022], ["O", 0.4253, 0.3931, 0.726], ["Zr", 0.1615, 0.6882, 0.6973], ["O", 0.4364, 0.4784, 0.4914], ["O", 0.7526, 0.9844, 0.9396], ["O", 0.4868, 0.7408, 0.8645], ["O", 0.479, 0.5895, 0.6833], ["Si", 0.5068, 0.129, 0.6203], ["O", 0.6292, 0.1244, 0.9848], ["O", 0.6633, 0.617, 0.62], ["O", 0.0801, 0.1029, 0.6966], ["O", 0.1329, 0.9337, 0.6311], ["O", 0.5243, 0.9656, 0.8855], ["O", 0.1362, 0.0696, 0.4671], ["O", 0.5639, 0.7974, 0.9412], ["Zr", 0.514, 0.8837, 0.5633], ["O", 0.5354, 0.0683, 0.5752], ["O", 0.4374, 0.7748, 0.786], ["O", 0.636, 0.8579, 0.8226], ["O", 0.2031, 0.9912, 0.7861], ["O", 0.9985, 0.3389, 0.9556], ["O", 0.9732, 0.7963, 0.4913], ["O", 0.9316, 0.2543, 0.8515], ["Si", 0.2023, 0.8487, 0.922], ["O", 0.3721, 0.3446, 0.8646], ["Si", 0.6727, 0.6859, 0.5082], ["O", 0.6538, 0.3782, 0.728], ["O", 0.0967, 0.8105, 0.5582], ["O", 0.1573, 0.2872, 0.8493], ["Si", 0.1526, 0.1109, 0.9373], ["O", 0.8963, 0.8929, 0.8848], ["O", 0.7152, 0.0538, 0.8581], ["O", 0.881, 0.5642, 0.6048], ["O", 0.2047, 0.7861, 0.4961], ["O", 0.422, 0.9922, 0.7365], ["O", 0.1934, 0.252, 0.6347], ["O", 0.3472, 0.4303, 0.6487], ["Si", 0.8873, 0.555, 0.5548], ["O", 0.022, 0.2739, 0.5131], ["Zr", 0.8493, 0.3897, 0.8987], ["Zr", 0.5594, 0.7173, 0.6531], ["O", 0.2038, 0.9776, 0.9463], ["Zr", 0.1084, 0.2481, 0.5664], ["O", 0.4907, 0.2491, 0.9446], ["O", 0.1569, 0.0907, 0.5564], ["O", 0.5632, 0.7308, 0.5341], ["O", 0.1639, 0.7663, 0.7557], ["O", 0.7996, 0.8032, 0.7507], ["Zr", 0.9678, 0.7617, 0.7595], ["O", 0.7722, 0.1142, 0.5735], ["O", 0.7887, 0.2466, 0.4937], ["O", 0.7141, 0.6692, 0.887], ["Si", 0.6666, 0.5653, 0.8558], ["O", 0.5892, 0.9634, 0.51], ["O", 0.4204, 0.04, 0.6454], ["O", 0.0512, 0.1772, 0.7852], ["O", 0.0645, 0.376, 0.711], ["O", 0.7871, 0.2164, 0.9151], ["O", 0.2663, 0.3623, 0.5727], ["O", 0.6313, 0.159, 0.6417], ["O", 0.6352, 0.6226, 0.4631], ["Si", 0.5342, 0.3341, 0.7507], ["Si", 0.2517, 0.3053, 0.8858], ["O", 0.3918, 0.909, 0.9898], ["O", 0.1422, 0.7565, 0.952], ["O", 0.5534, 0.2688, 0.5306], ["Zr", 0.6525, 0.129, 0.5252], ["O", 0.7872, 0.5136, 0.6794], ["O", 0.8742, 0.993, 0.476], ["O", 0.2617, 0.5514, 0.7094], ["O", 0.9954, 0.4927, 0.9002], ["O", 0.429, 0.7846, 0.6182], ["O", 0.3347, 0.9224, 0.569], ["O", 0.6227, 0.6297, 0.8125], ["Si", 0.6017, 0.986, 0.8403], ["Zr", 0.8801, 0.0933, 0.8822], ["Si", 0.009, 0.8716, 0.8541], ["O", 0.0049, 0.0046, 0.8321], ["Zr", 0.7886, 0.2304, 0.6228], ["Si", 0.0736, 0.8141, 0.6087], ["O", 0.7737, 0.6179, 0.5332]]}, "definitions": "The barrier for holes is the channel's valence edge less the insulator's, and that for electrons is the insulator's conduction edge less the channel's. By our own rule, the glass's valence edge passes over one filled level for every 20 anions, which in oxides usually puts it 0.2 to 0.7 eV under the highest, and with nitrogen can put it further. Its conduction edge passes over up to as many empty levels that are spread over fewer than ten atoms.", "run_times": ["r²SCAN and HSE06 on the channel's crystal in our DFT code (8 atoms): 46 s on 16 vCPUs (Intel Xeon).", "melt, quench and vibrations of the glass with PET-MAD, 6 runs (105 atoms): 914 to 1,838 s each on 4 vCPUs (AMD EPYC, Intel Xeon).", "r²SCAN relaxation of the glass in our DFT code, 6 runs (105 atoms): 167 to 313 s each on 16 vCPUs (AMD EPYC).", "levels of the glass in our DFT code, once with HSE06 and twice with dielectric-dependent PBE0, 6 runs (105 atoms): 193 to 270 s each on 16 vCPUs (AMD EPYC).", "melt and quench of the insulator on the channel with PET-MAD, 10 runs (235 atoms): 821 to 1,258 s each on 16 vCPUs (AMD EPYC).", "r²SCAN relaxation of the stack in our DFT code, 10 runs (235 atoms): 200 to 615 s each on 16 vCPUs (AMD EPYC, Intel Xeon)."]}